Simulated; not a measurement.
{"property": "XPS core-level shifts at a defect", "host": "4H-SiC", "formula": "SiC", "space_group": "P6_3mc", "defect": "Cd on a site of Si", "symbol": "Cd_Si(-2)", "charge": -2, "series": ["Core-level shifts of the host's atoms around a guest on a site of Si in 4H-SiC"], "method": "Every value is calculated by DFT, and not measured, in the plane-wave PAW program VASP 6.6.1. The cell has 160 sites, on a lattice from r²SCAN in our DFT code, with one mean-value k-point, a cutoff of 410 eV and the PAW files C, Cd and Si_GW. The start is the lowest state of this charge in an earlier search of many sites, shapes and spins, in r²SCAN and HSE06. Its relaxation is in the meta-GGA r²SCAN, as a closed shell. That state's bonds, charges and core levels are used to choose at most three atoms, within 5.5 Å of the defect. On that structure, r²SCAN, the screened hybrid HSE06 and the GGA PBEsol give each one's binding energy as the difference of two total energies (ΔSCF), without and with a whole core hole. Its electron leaves the cell, the valence electrons relax, and the atoms and the other core electrons are held. The hole has no spin, and there is no spin–orbit coupling. Such an energy holds a constant of the PAW file, so only its shift is given, from a reference in the same supercell. Our own code aligns each cell with the perfect one by its far atoms' core levels, and takes out the potential of a charged defect's images, as Kumagai and Oba's point charges (Phys. Rev. B 89, 195205) in the crystal's calculated static permittivity. Bader charges are from critic2, with the smooth valence density summed in the whole density's basins, so they can differ from all-electron ones. The warm-ups start from neutral atoms' density, which in a charged cell draws a harmless warning from VASP's mixer (BRMIX).", "definitions": "A positive shift is to a higher binding energy. It's that between two peaks of one sample, with one Fermi level, in the limit of few defects. A defect that moves the Fermi level also moves all the peaks together, which isn't counted. A charged defect's own potential is counted, with no screening by free carriers or by a nearby defect of the other sign. The initial-state part is from the Kohn–Sham core level in the ground state, and the screening part is the rest, which is negative where the electrons screen the hole better than at the reference. The final state is the one that an SCF with a closed shell reached, and there are no satellites, widths or intensities. Few atoms lie beside a dilute defect, so a shift doesn't show that its peak could be seen. A small v is a vacancy.", "lab_check": "This method missed its lab check, whose mark was a mean miss of 25%. On 36 shifts of a host's atom with one or two known bonds changed, r²SCAN's mean miss was 0.63 eV, or 56% of the measured shifts' mean size (59% in HSE06 and 52% in PBEsol). Of the 34 that were measured at 0.3 eV or more, it gave 33 the right sign and 1 almost no shift, but it gave the smaller shift of Si–H in silicon the wrong sign. All are lines of O, C, Si, Ge or As, so no metal's line was checked, and none was measured at a lone defect in a bulk crystal. They are of the same bond at a surface, at an interface or in a film, where its strain, screening and charge differ. Our shift was too large in 13 of the 14 where our defect was charged (mostly O–H), and too small in 15 of the 22 where it was neutral. On 6 shifts between two forms of a guest, mostly in heavily doped or implanted samples, r²SCAN's mean miss was 2.55 eV (89%), with every sign right. Most of that miss is from two shifts in SiO₂ between forms of opposite charge, which it made about 2.5 times too large.", "known_error": "In our tests in r²SCAN, a cell about twice as large moved 35 shifts at 16 charged defects by a mean 0.02 eV (1.5% of their mean size) and at most 0.08, and 12 shifts at 6 neutral ones by a mean 0.04 eV (6%) and at most 0.15, at a deep defect in silicon. A cutoff of 600 eV with harder PAW files for the light elements moved 20 shifts by a mean 0.01 eV (0.7%). Like atoms' core levels in the perfect cells differ by up to 0.04 eV, and mostly by under 0.01, so a shift of under 0.1 eV means little. Searching 47 defects again, with three times the random moves, found a state that was over 0.1 eV lower at 5 of their 154 stable charges (3%), all in oxides.", "notes": ["Cd's own line isn't given, as this defect is the reference for Cd's other forms in this crystal.", "In our tests on a few gas molecules, the frozen core of this PAW file for Si made Si 2p shifts about 10% larger than all-electron ΔSCF's in PySCF with bonds to F or Cl, and about 20% with bonds to O."], "lines": [{"line": "C 1s", "atom": "C2", "which": "the C whose bonds the defect changes most, or one of several such, which is on or near a site of its own, 2.2 Å from the nearest part of the defect", "neighbours_in_r²SCAN": "3 Si at 1.81 Å and 1 Cd at 2.15 Å", "Bader_charge_in_r²SCAN_e": -2.56, "against": "the line of C on the same kind of site in the perfect crystal", "shift_eV": {"r²SCAN": -1.76, "HSE06": -1.78, "PBEsol": -1.64}, "shift_from_the_mean_line_of_all_its_sites_eV": {"r²SCAN": -1.74, "HSE06": -1.76, "PBEsol": -1.62}, "agreement_between_methods": "The three methods agree on the sign. They span 0.14 eV, or 8% of their mean size.", "parts_in_r²SCAN_eV": {"initial_state": -1.62, "screening": -0.14}, "alignment_and_images_included_in_r²SCAN_eV": -0.68, "reference_sites_in_r²SCAN": [{"share": 0.5, "neighbours": "4 Si at 1.88 to 1.90 Å", "Bader_charge_e": -2.73, "shift_from_the_mean_eV": -0.03}, {"is_this_atom's": true, "share": 0.5, "neighbours": "4 Si at 1.89 Å", "Bader_charge_e": -2.73, "shift_from_the_mean_eV": 0.03}]}, {"line": "Si 2p", "atom": "Si16", "which": "of the Si at and around the defect, the one with the largest initial-state shift, which is on or near a site of its own, 3.1 Å from the nearest part of the defect", "neighbours_in_r²SCAN": "4 C at 1.81 to 1.91 Å", "Bader_charge_in_r²SCAN_e": 2.74, "against": "the line of Si on the same kind of site in the perfect crystal", "shift_eV": {"r²SCAN": -0.99, "HSE06": -1.0, "PBEsol": -0.97}, "shift_from_the_mean_line_of_all_its_sites_eV": {"r²SCAN": -0.98, "HSE06": -0.98, "PBEsol": -0.95}, "agreement_between_methods": "The three methods agree on the sign. They span 0.03 eV, or 3% of their mean size.", "parts_in_r²SCAN_eV": {"initial_state": -0.99, "screening": 0.0}, "alignment_and_images_included_in_r²SCAN_eV": -0.66, "reference_sites_in_r²SCAN": [{"share": 0.5, "neighbours": "4 C at 1.88 to 1.89 Å", "Bader_charge_e": 2.74, "shift_from_the_mean_eV": -0.02}, {"is_this_atom's": true, "share": 0.5, "neighbours": "4 C at 1.89 to 1.90 Å", "Bader_charge_e": 2.73, "shift_from_the_mean_eV": 0.02}]}], "structure_in_r²SCAN": {"shape": "One Cd lies on a 4-fold site of Si, with 4 C at 2.15 to 2.17 Å. The site of Si that holds Cd is of kind 1 of 2, which has 4 C at 1.88 to 1.89 Å in the perfect crystal.", "largest_force_eV_per_Å": 0.03, "triplet_above_the_closed_shell_at_this_structure_and_k_point_eV": 2.36, "nearest_and_most_shifted_atoms": {"columns": "atom, x, y and z (Å from the defect's middle), Bader charge (e), and initial-state shift (eV; C 1s and Si 2p) from its own site in the perfect crystal, or for one of the defect's own atoms from its reference", "rows": ["Cd1 0.000 0.000 0.000 +0.73 –", "C2 -0.003 -0.003 2.154 -2.56 -1.62", "C3 -1.767 1.008 -0.759 -2.56 -1.75", "C4 -0.008 -2.036 -0.757 -2.56 -1.74", "C5 1.765 1.018 -0.757 -2.56 -1.71", "Si6 -0.004 1.768 2.523 +2.74 -0.91", "Si7 1.529 -0.887 2.525 +2.74 -0.92", "Si8 -1.539 -0.888 2.520 +2.74 -0.91", "Si9 -1.565 2.658 -0.052 +2.75 -0.98", "Si10 1.522 -2.684 -0.051 +2.75 -0.98", "Si11 1.562 2.666 -0.048 +2.75 -0.96", "Si12 3.092 0.019 -0.048 +2.75 -0.96", "Si13 -1.534 -2.692 -0.053 +2.75 -0.97", "Si14 -3.099 0.016 -0.054 +2.75 -0.96", "Si15 1.562 0.901 -2.554 +2.74 -0.98", "Si16 -1.570 0.899 -2.555 +2.74 -0.99", "Si17 -0.005 -1.809 -2.555 +2.74 -0.99"]}, "primitive_cell_Å": ["3.0779 0.0000 0.0000", "-1.5390 2.6655 0.0000", "0.0000 0.0000 10.0772"], "supercell_matrix": [[0, 4, 0], [2, -1, -1], [-5, -2, 0]], "nearest_image_Å": 12.3}, "run_times": ["r²SCAN relaxation in VASP, with core levels and a triplet's single point (160 atoms): 365 s on 16 vCPUs (Intel Xeon).", "r²SCAN relaxation of the perfect cell in VASP, with core levels and Bader charges (160 atoms): 369 s on 16 vCPUs (AMD EPYC).", "r²SCAN single point in VASP, and its Bader charges in critic2, 2 runs (160 atoms): 228 to 336 s each on 16 vCPUs (AMD EPYC, Intel Xeon).", "r²SCAN single points without a core hole and with each, in VASP, from a semilocal warm-up, 3 runs (160 atoms): 379 to 752 s each on 16 vCPUs (AMD EPYC).", "HSE06 single point without a core hole, in VASP, from a semilocal warm-up, 2 runs (160 atoms): 516 to 651 s each on 16 vCPUs (AMD EPYC, Intel Xeon).", "HSE06 single point with a core hole, in VASP, from a semilocal warm-up, 6 runs (160 atoms): 397 to 755 s each on 16 vCPUs (AMD EPYC, Intel Xeon).", "PBEsol single points without a core hole and with each, in VASP, from a semilocal warm-up, 3 runs (160 atoms): 191 to 428 s each on 16 vCPUs (AMD EPYC).", "PBEsol single point without a core hole, in VASP, from a semilocal warm-up (160 atoms): 72 s on 16 vCPUs (AMD EPYC)."]}